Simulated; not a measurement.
{"fragment": "CHCC(C)CHCHC", "formula": "C7H3", "face": "Ir(211)", "about": "Part of a network of reactions for the thermal atomic layer deposition of Ir on itself. The slab was cut from the crystal at rev-vdW-DF2's lattice (a = 3.859 Å), and is 8.5 Å thick, with its lowest 50% of atoms held. It has (111) terraces three atoms wide, between (100) steps. In rev-vdW-DF2's tests of this slab with Cl, CO and an adatom, a finer k-mesh than the energies' moved an energy of adsorption by up to 0.008 eV (0.4%), a wider cell (where the site was the same) by 0.009 eV (0.5%), and more held layers by 0.02 eV (1.2%), where the percentages are of those energies' mean size.", "method": "Plane-wave PAW DFT. rev-vdW-DF2 made the structures and vibrations, from starts that learned potentials proposed, and r²SCAN+rVV10, optB88-vdW and RPBE are single points on those structures. optB88-vdW is close kin to rev-vdW-DF2, so their agreement shows little, and RPBE has no dispersion, so it binds large fragments too weakly. A star marks what is adsorbed. Each fragment is alone in its cell on a clean face, where a film that grows is crowded and rough. Energies are electronic, with no zero-point energy unless they say so. The slab is Ir72, with its lowest 36 atoms held, in a cell of 1.09 nm² by 25 Å, with a dipole correction. Its k-mesh is 2×2 shifted for structures and 3×3 shifted for energies, which are extrapolated from a Gaussian smearing of 0.2 eV. Each energy had a search for lower electronic states. rev-vdW-DF2's also tested for a magnet, and the other methods have spin only where it found one. Free molecules and solids were relaxed in rev-vdW-DF2 too, in cells and meshes of their own, and each method has one cutoff for them and the slab. Atoms count as bonded within 1.22 times the sum of their covalent radii plus 0.1 Å, and hollows of different stacking aren't told apart. Wavenumbers are with the slab held still, so by the reduced mass the stretch of a bond to one of its atoms is too low, by up to about half where that atom is much the lighter.", "search": "The learned potential PET-MAD relaxed 112 starts, which were made by docking it at random sites. It then tried 96 changes to the lowest. Another learned potential relaxed 144 more starts. DFT relaxed 5 of the proposed structures.", "known_errors": ["Against 9 binding energies of H, O and small molecules on Ru, Rh and Ir, derived from measurements, the mean absolute error was 0.33 eV (29% of the mean size) in rev-vdW-DF2, 0.49 (43%) in r²SCAN+rVV10, 0.33 (29%) in optB88-vdW and 0.29 (25%) in RPBE. In rev-vdW-DF2, all of them were too strong. RPBE's error is mostly that of NH₃ and two alkanes, which it binds too weakly or not at all. In rev-vdW-DF2, 7 differences between them of over 0.2 eV (0.61 on average) were 25% off, and 100% had the right sign. So rev-vdW-DF2 missed our pass mark (0.2 eV and 25%, with differences under 50% off and 85% right in sign). Trends between faces are barely tested. No measured case had a halogen, a precursor or a large ligand, or was on Mo or a compound.", "A random 75 early fragments were searched again, about three times as hard and from another seed. In rev-vdW-DF2 that found a state over 0.1 eV lower (3% of a mean formation energy) in 6 of them, by at most 0.8 eV. The larger ones among them had had about 50 to 65 starts on PET-MAD, where later ones have 112."], "first_starts_that_became_something_else_on_PET-MAD": {"CHCCCCHCHC*": 5, "CHCCHC(C)CCH*": 4, "cyclo[C(CCH)CCCHCH]*": 3, "cyclo[C(C)C(CH)CCHCH]*": 2, "others": 6}, "formation_energy_eV": {"reaction": "7 CH4(g) → CHCC(C)CHCHC* + 12.5 H2(g)", "rev-vdW-DF2": 7.13, "r²SCAN+rVV10": 7.95, "optB88-vdW": 7.29, "RPBE": 9.33, "range": "2.20 eV, 28% of their mean size (0.82 eV without RPBE)", "signs": "agree"}, "in_rev-vdW-DF2": {"bonded": "C to 3 Ir (×2); C to 1 Ir; C to 2 Ir", "bonds_to_the_slab_Å": {"C1–Ir(s)": [2.03, 2.04, 2.08], "C7–Ir(s)": [2.01, 2.04, 2.04], "C8–Ir(s)": [2.01], "C9–Ir(s)": [2.05, 2.21]}, "own_bonds_Å": {"C1–C2": 1.44, "C2–C4": 1.38, "C4–C6": 1.44, "C6–C7": 1.45, "C6–C8": 1.4, "C8–C9": 1.4}, "bader_charge_e": -0.86, "bader_charges_e": {"C1": -0.4, "C2": 0.0, "C4": 0.01, "C6": 0.07, "C7": -0.34, "C8": -0.19, "C9": -0.22}, "work_function_eV": {"clean": 5.53, "with_it": 4.86}, "d_band_centre_of_the_bonded_atoms_when_clean_eV": -2.05, "largest_move_of_a_slab_atom_Å": 0.16, "wavenumbers_cm-1": "130 210 237 274 342 372 391 420 439 482 518 571 607 636 693 713 735 885 911 995 1075 1101 1161 1250 1364 1416 1458 3034 3043 3077", "poses_and_their_eV_above_it_on_the_structures_mesh": [["C to 3 Ir (×2); C to 1 Ir; C to 2 Ir", 0.0], ["C to 3 Ir (×2); C to 2 Ir (×2)", 0.19], ["C to 3 Ir (×2); C to 1 Ir (×3); C to 2 Ir", 0.21], ["C to 3 Ir (×2); C to 1 Ir; C to 2 Ir", 0.25], ["C to 2 Ir (×4)", 0.32]], "structure_Å": "C1 0.00 0.00 1.08; C2 -0.33 -0.54 2.37; H3 -0.12 0.09 3.24; C4 -0.95 -1.76 2.57; H5 -1.31 -2.00 3.57; C6 -1.13 -2.75 1.54; C7 -0.42 -2.62 0.29; C8 -2.13 -3.73 1.47; C9 -3.48 -4.04 1.70; H10 -3.91 -4.48 2.60; Ir(s) -0.75 -0.85 -0.66; Ir(s) -0.45 1.71 0.08; Ir(s) 1.78 -0.03 0.09; Ir(s) -1.09 -3.47 -1.41; Ir(s) 1.42 -2.65 -0.60; Ir(s) -2.45 -5.17 0.11; Ir(s) -4.66 -3.50 0.12"}, "run_times": ["a search for a fragment's poses with the learned potential PET-MAD (82 atoms): 742 s on 16 vCPUs (AMD EPYC).", "relaxations with a learned potential, and not DFT (82 atoms): 22 s on one shared H100.", "rev-vdW-DF2 relaxation of a slab, 6 runs (72 to 82 atoms): 37 to 394 s each on 16 vCPUs (AMD EPYC, Intel Xeon).", "rev-vdW-DF2 single point on a slab, with a search for lower electronic states, 3 runs (72 to 82 atoms): 23 to 380 s each on 16 vCPUs (AMD EPYC).", "r²SCAN+rVV10 single point on a slab, with a search for lower electronic states, 2 runs (72 to 82 atoms): 120 to 193 s each on 16 vCPUs (AMD EPYC).", "optB88-vdW single point on a slab, with a search for lower electronic states, 2 runs (72 to 82 atoms): 48 to 141 s each on 16 vCPUs (AMD EPYC, Intel Xeon).", "RPBE single point on a slab, with a search for lower electronic states, 2 runs (72 to 82 atoms): 37 to 77 s each on 16 vCPUs (AMD EPYC, Intel Xeon).", "rev-vdW-DF2 force constants of an adsorbate by finite differences in the DFT code, 2 runs (82 atoms): 514 to 864 s each on 16 vCPUs (AMD EPYC, Intel Xeon)."]}